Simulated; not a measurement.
{"formula": "Ba2SrAs4", "space_group": "Fdd2", "property": "point defect", "of": {"defect": "N on As's site", "site": ["As", "16b", 0.0943, 0.3287, 0.9967]}, "method": {"name": "r²SCAN+rVV10 supercell at one k-point, searched from several starting structures in PBEsol, corrected for its size, and set against HSE06's band edges", "program": "VASP 6.6.1, with our DFT code for the band edges and the permittivity, and pydefect 0.10.1 for the correction"}, "notes": ["Charges from +2 to −2 were calculated, in a supercell of 56 atoms whose images lie 12.2 Å apart. There, at one mean-value k-point, away from Γ, VASP relaxed 17 defect structures with PBEsol, and then, with r²SCAN+rVV10, the best at each charge that the defect held. A relaxation stops, often at its first step in the second functional, once it is predicted to gain under 4 meV more in the first or 8 meV in the second, and that gain is counted. One that runs out of steps may have up to 50 meV left. The size correction (after Kumagai and Oba) uses a static permittivity of 13.5 to 18.7 by axis. Of two sites it is on the one that is lowest at a charge of 0, by 0.65 eV in PBEsol. Its other charges were started only there, and on another site its levels may differ.", "N₂ is taken as no richer than at 1000 K and 1 bar, and all else is at 0 K.", "An electron that might trap itself beside it wasn't sought. Only the nearest neighbours are listed, so longer bonds may be left out."], "caution": "Some of these results are doubtful; see the notes after them.", "structure": {"cell": {"a": 15.409, "b": 18.753, "c": 6.078}, "sites": [["Ba", "16b", -0.0008, 0.168, 0], ["Sr", "8a", 0, 0, 0.5172], ["As", "16b", 0.0819, 0, 0.0145], ["As", "16b", 0.0943, 0.3287, 0.9967]], "relaxed_in": "r²SCAN+rVV10", "starting_structure": "a calculated one, made by putting other elements into a structure from the Materials Project or the Crystallography Open Database and relaxing it with the learned potential PET-OMat"}, "values": {"host_band_gap_eV": 1.18, "stable_charges": [1, 0], "transition_levels": [{"charges": "+1/0", "above_valence_band_eV": 0.29, "below_conduction_band_eV": 0.89}], "formation_energy_with_fermi_level_at_valence_band_top_eV": {"+2": 2.24, "+1": 2.06, "0": 2.36}, "formation_energy_with_fermi_level_in_mid_gap_eV": 2.36, "growth_for_these_energies": {"favours_the_defect": "most", "chemical_potentials_from_elements_at_0_K_eV": {"N": -1.03, "As": -0.36}, "in_equilibrium_with": ["the phases into which the crystal would decompose, in its place", "N₂ gas at 1000 K and 1 bar", "solid Sr₃As₄ from the Materials Project", "solid SrAs from the Materials Project"]}, "unpaired_electrons": {"+1": 1, "0": 0}, "capture_of_a_carrier": {"charge_before": 1, "captures": "electron", "zero_phonon_line_eV": 0.89, "relaxation_energy_eV": 0.31, "mean_phonon_energy_meV": 24, "huang_rhys_factor": 12.9, "classical_barrier_to_nonradiative_capture_eV": 0.26, "emission_peak_if_radiative_eV": 0.57, "emission_width_at_300_K_eV": 0.31}}, "ground_state": {"method": "r²SCAN+rVV10", "program": "our DFT code", "energy_above_hull_meV_per_atom": 7, "magnetic_order": "none"}, "notes_on_the_results": {"notes": ["Aligned by the mean electrostatic potential, HSE06's valence-band top lies 0.22 eV below r²SCAN+rVV10's, and its conduction-band bottom 0.19 eV above r²SCAN+rVV10's, whose gap is 0.77 eV with the supercell's settings. Unless it is said below, a deep level stays put while those edges move, so its depth changes by that edge's shift.", "At a charge of 0, it has 1 As at 1.87 Å, where As had 1 As at 2.47 Å, and lies 0.8 Å off the site. At a charge of +1, with one unpaired electron and 78% of the atoms' spin on one N and one As, it has 1 As at 1.80 Å, where As had 1 As at 2.47 Å, and lies 0.9 Å off the site.", "These energies put the crystal 7 meV per atom above its competing phases of other formulas, which is within the functional's error, so it is taken as level with them, which narrows the chemical potentials' range or fixes them.", "At a charge of +1 the defect can capture an electron from the conduction-band bottom, which frees 0.89 eV. The atoms then move, by 4.7 amu^½ Å in mass-weighted distance, and give 0.31 eV to phonons, so the emission peaks at 0.57 eV. Of that relaxation, 0.08 eV is the correction for the cell's size, mostly for the ions' polarisation beyond it. The motion and its forces are only those within the cell. By the forces that set off that motion, the phonons' mean energy is 24 meV, and so the Huang–Rhys factor is 13. That makes the band 0.21 eV wide at half its height in the cold, and 0.31 eV at 300 K. The two states' parabolas cross 0.26 eV up, which is the classical barrier to capture without light. Any error in HSE06's gap passes into these energies. Stiff modes rule the phonons' mean energy, so the Huang–Rhys factor is a lower bound. In our tests in GaN, this method's emission peaks were 0.15 to 0.9 eV too low.", "With the Fermi level at the valence-band top, the formation energy is 4.58 eV at a charge of −1 and 5.82 eV at −2. By these runs those charges are never stable, and in a larger cell the defect may not keep them.", "The remaining notes are on the crystal's structure and ground state.", "At its size, the gap in r²SCAN+rVV10 is typically 20 to 40% too narrow, by our tests, and can be under half the real one."], "on_the_method": {"known_error": "This sort of defect wasn't checked systematically, but donors' levels deeper than 0.1 eV were 0.4 eV from measured ones on average, and anion vacancies' 0.6 eV; formation energies were 0.5 eV off for Schottky and Frenkel pairs, nearly all in halides, and a like calculation of neutral oxygen vacancies was 0.8 eV off."}}, "run_times": {"this_property": ["Our DFT code, r²SCAN single point, 2 runs (14 atoms): 17 s (24 k-points) and 42 s (96 k-points) on 4 vCPUs (AMD EPYC).", "Our DFT code, r²SCAN single point with band energies (14 atoms, 48 k-points, bands at 88 k-points): 30 s on 16 vCPUs (AMD EPYC).", "Our DFT code, r²SCAN single point with band energies (14 atoms, 48 k-points, bands at 4 k-points): 28 s on 4 vCPUs (AMD EPYC).", "Our DFT code, HSE06 single point with band energies (14 atoms, 45 k-points, bands at 2 k-points): 4.7 min on 16 vCPUs (AMD EPYC).", "Our DFT code, r²SCAN single point with band energies (14 atoms, 75 k-points, bands at 4 k-points): 45 s on 4 vCPUs (Intel Xeon).", "Our DFT code, r²SCAN DFPT Γ-point phonons, permittivity and Born charges with their ground state (14 atoms, 48 k-points, further k-points of its own for the field's response): 2.4 min on 16 vCPUs (AMD EPYC).", "pydefect, finite-size charge corrections, 32 runs: 1 to 4 s each on 4 vCPUs (AMD EPYC), summing to 81 s.", "Its runs, timed or not, include those on the perfect crystal, and any on an element, but not those behind its hull of competing phases."]}}